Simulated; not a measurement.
{"formula": "Mg6CdZnO8", "space_group": "P4/mmm", "property": "Seebeck coefficient against doping and temperature", "of": {"carriers": "electrons"}, "method": {"name": "Boltzmann equation at a constant relaxation time, on r²SCAN's bands with spin–orbit coupling", "program": "The DFT code and BoltzTraP2 26.3.1", "known_error": "In our only tests with gaps over 1 eV in r²SCAN, on three oxides and TiCoSb, whose gaps reach 2.2 eV, it fell short of all 14 measured coefficients, typically by a third. Our checks add no k-points between the lines that a note describes, so a value can occasionally be off by several times what they show, above all where many bands cross near an edge, as in a supercell."}, "notes": ["Each mass is that of one parabolic band with as many electrons and the same conductivity or Seebeck coefficient.", "The values without an axis are for grains of all orientations side by side.", "While one sign of carrier conducts, the coefficient depends on how the relaxation time changes with energy, and not on its length. The second set of values has scattering in proportion to the density of states, which in doped crystals missed measurements by more, nearly always falling short, and sometimes had the wrong sign.", "The highest power factor is sought among the dopings of 10¹⁷ to 10²¹ per cm³ that give the coefficient the carriers' own sign, and leave the Fermi level within 0.5 eV of the gap.", "Doping only moves the Fermi level in the static crystal's bands, which is crude at 10²¹ per cm³. Phonon drag and polarons are left out, and whether the crystal can be so doped or so heated isn't calculated.", "The remaining notes are on the crystal's structure and ground state.", "The gap of an oxide of Zn, Cd, In or tetravalent Sn in r²SCAN is often half the real one."], "caution": "Some of these results are doubtful; see the notes after them.", "structure": {"cell": {"a": 4.311, "c": 8.585}, "sites": [["Mg", "1a", 0, 0, 0], ["Mg", "1c", 0.5, 0.5, 0], ["Mg", "4i", 0, 0.5, 0.2446], ["Cd", "1b", 0, 0, 0.5], ["Zn", "1d", 0.5, 0.5, 0.5], ["O", "2e", 0, 0.5, 0.5], ["O", "2f", 0, 0.5, 0], ["O", "2g", 0, 0, 0.2336], ["O", "2h", 0.5, 0.5, 0.2478]], "relaxed_in": "r²SCAN", "starting_structure": "a calculated one from the Alexandria database"}, "values": {"net_doping_per_cm3": [1e+18, 1e+19, 1e+20, 1e+21], "seebeck_coefficient_microvolt_per_K": {"300 K": [-354, -169, -48, null], "600 K": [-445, -252, -92, null], "900 K": [-499, -303, -129, null]}, "seebeck_coefficient_with_scattering_by_density_of_states_microvolt_per_K": {"300 K": [-309, -130, -27, null], "600 K": [-396, -205, -57, null], "900 K": [-447, -252, -84, null]}, "seebeck_coefficient_by_axis_microvolt_per_K": {"a": {"300 K": [-355, -170, -49, null], "600 K": [-446, -253, -94, null], "900 K": [-501, -306, -133, null]}, "c": {"300 K": [-353, -168, -46, null], "600 K": [-442, -248, -88, null], "900 K": [-493, -297, -120, null]}}, "conductivity_over_relaxation_time_1e18_per_ohm_m_s": {"300 K": [0.081, 0.8, 7.4, null], "600 K": [0.078, 0.78, 7.2, null], "900 K": [0.075, 0.75, 7.0, null]}, "conductivity_over_relaxation_time_by_axis_1e18_per_ohm_m_s": {"a": {"300 K": [0.085, 0.84, 7.8, null], "600 K": [0.082, 0.81, 7.7, null], "900 K": [0.079, 0.79, 7.5, null]}, "c": {"300 K": [0.075, 0.74, 6.5, null], "600 K": [0.071, 0.7, 6.3, null], "900 K": [0.067, 0.66, 6.0, null]}}, "undoped_seebeck_coefficient_microvolt_per_K": {"900 K": -331}, "undoped_seebeck_coefficient_with_scattering_by_density_of_states_microvolt_per_K": {"900 K": -904}, "undoped_seebeck_coefficient_by_axis_microvolt_per_K": {"a": {"900 K": -113}, "c": {"900 K": -1249}}, "undoped_conductivity_over_relaxation_time_1e18_per_ohm_m_s": {"900 K": 1.8e-05}, "undoped_conductivity_over_relaxation_time_by_axis_1e18_per_ohm_m_s": {"a": {"900 K": 2.2e-05}, "c": {"900 K": 1e-05}}, "undoped_carriers_of_each_sign_per_cm3": {"900 K": 150000000000000.0}, "fermi_level_above_the_conduction_band_bottom_eV": {"300 K": [-0.04, 0.04, 0.22, null], "600 K": [-0.14, -0.01, 0.21, null], "900 K": [-0.26, -0.07, 0.19, null]}, "conductivity_mass_in_electron_masses": {"300 K": [0.35, 0.35, 0.38, null], "600 K": [0.36, 0.36, 0.39, null], "900 K": [0.37, 0.38, 0.4, null]}, "seebeck_mass_in_electron_masses": {"300 K": [0.34, 0.34, 0.35, null], "600 K": [0.34, 0.34, 0.35, null], "900 K": [0.35, 0.35, 0.36, null]}, "highest_power_factor_over_relaxation_time_1e10_W_per_m_K2_s": {"300 K": 2.4, "600 K": 6.6, "900 K": 12}, "doping_at_that_power_factor_per_cm3": {"300 K": 2e+19, "600 K": 5e+19, "900 K": 9e+19}, "seebeck_coefficient_at_that_power_factor_microvolt_per_K": {"300 K": -132, "600 K": -135, "900 K": -137}, "gap_of_these_bands_eV": 2.02}, "ground_state": {"method": "r²SCAN", "program": "dft", "energy_above_hull_meV_per_atom": 77, "magnetic_order": "none"}, "notes_on_the_results": {"notes": ["The bands have a gap of 2.02 eV, against a gap of 2.02 eV without spin–orbit coupling.", "Within 0.3 eV of their bottom, the conduction bands have minima at Γ (one valley).", "The sums count the calculated bands' states within 1.2 eV of the band edges, with BoltzTraP2's limit on the Fermi function's argument (fd._FD_XMAX) set to 60. For the second set, our script finds the mean squared velocity at each energy in bins of 0.005 meV, on up to eight randomly shifted k-meshes.", "BoltzTraP2 interpolated the bands from 225 k-points that symmetry leaves distinct, and misses further points near the edges by about 1 meV. The crystal's lattice planes lie up to 8.6 Å apart, so each k-point near a band edge was put on a line of 12 across the zone, at right angles to those planes. As a check, the sums were repeated with lines of half as many, and with a Fourier series that is smoother from one line to the next, each time with other random shifts. That changes the given tables of Seebeck coefficients and conductivities by 1% or less, with a coefficient's size taken as at least 86 μV/K and at most 500.", "The undoped values hang on the gap, and the coefficient above all on the assumption that electrons and holes have the same relaxation time. At 900 K they hold only for a perfect crystal, since a real one's defects can outnumber so few carriers. At 300 and 600 K so few carriers cross the gap that they aren't given.", "A null Seebeck coefficient at one doping is where the Fermi level would lie over 0.5 eV beyond the gap, which wasn't calculated."]}, "run_times": {"this_property": ["r²SCAN+SOC single point with band energies, 3 runs (16 atoms, 64 k-points): from 9 s (bands at 32 k-points) to 26 s (bands at 83 k-points) on 16 vCPUs, summing to 49 s.", "r²SCAN+SOC single point with band energies (16 atoms, 64 k-points, bands at 85 k-points): 61 s on 4 vCPUs (Intel Xeon).", "BoltzTraP2, band interpolation and Boltzmann transport, 3 runs (16 atoms, 3 bands): from 6 s to 7 s (both of those: 225 irreducible k-points) on 4 vCPUs (AMD EPYC), summing to 20 s.", "BoltzTraP2, band interpolation and search for valleys (16 atoms, 3 bands, 146 irreducible k-points): 2 s on 4 vCPUs (Intel Xeon).", "Together these used 19 vCPU-minutes."]}}